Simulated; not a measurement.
{"formula": "NbNi3", "space_group": "Pmmn", "property": "surface energy and work function", "of": {"face": "(0 1 0)", "termination": "half a plane of Ni, with NbNi at 1.27 Å beneath it as cut"}, "method": {"name": "r²SCAN on a slab", "program": "dft", "known_error": "In our r²SCAN tests, work functions were 0.2 eV too low on average and up to 0.7 (37 faces of 16 crystals), and five elements' mean surface energies within 21% of measurement; compounds' are untested."}, "notes": ["The slab has no spin, so any moment that Ni would take up at the face is left out.", "The surface stress is rough: in our test on one face of a metal, it went from 0.8 to 1.9 N/m with the mesh and the thickness.", "The cut leaves half of one plane on each side, and a face that ends in a whole plane can have very different values.", "The cut breaks 31.6 Nb–Ni (2.54 to 2.62 Å) and 31.6 Ni–Ni (2.49 to 2.69 Å) bonds per nm², for the two new faces together.", "The slab is bare and stoichiometric. A learned potential (PET-OMat) chose its cut and starting positions, from which r²SCAN relaxed it. A reconstruction may have been missed, and no other thickness was tried."], "values": {"surface_energy_J_per_m2": 2.74, "work_function_eV": 4.49, "tensile_surface_stress_averaged_over_directions_N_per_m": 2.3, "outer_atoms_move_out_from_slab_middle_A": {"Ni": -0.22}}, "structure": {"origin_choice": 2, "cell": {"a": 4.214, "b": 5.065, "c": 4.513}, "sites": [["Nb", "2a", 0.25, 0.25, 0.1507], ["Ni", "2b", 0.25, 0.75, 0.1837], ["Ni", "4e", 0.25, 0.001, 0.6584]], "relaxed_in": "r²SCAN", "starting_structure": "a measured one from the Crystallography Open Database", "slab": {"atoms": 48, "thickness_A": 15.2, "surface_cell": {"a": 4.21, "b": 9.03, "gamma": 90.0}}}, "ground_state": {"method": "r²SCAN", "program": "dft", "energy_above_hull_meV_per_atom": 0, "magnetic_order": "none"}, "notes_on_the_results": {"notes": ["Another cut of this face gives 2.8 J/m², as the mean of its two sides."]}, "run_times": {"this_property": ["The learned potential PET-OMat, first guess at the structure, which DFT may not use (8 atoms): 7 s on 4 vCPUs (AMD EPYC).", "The learned potential PET-OMat, screening and relaxations of candidate slabs, 3 runs (at most 112 atoms): from 34 s (1 face) to 2.4 min (12 faces) on 16 vCPUs, summing to 3.6 min.", "r²SCAN relaxation in a fixed cell, 4 runs (cell with vacuum, 4 steps): from 77 s (24 atoms, 72 k-points) to 10 min (48 atoms, 36 k-points) on 16 vCPUs (AMD EPYC), summing to 16 min.", "r²SCAN single point, 8 runs: from 10 s (8 atoms, 2,028 k-points) to 3.0 min (48 atoms, 78 k-points, cell with vacuum) on 16 vCPUs, summing to 7.3 min.", "Together these used 7.3 vCPU-hours.", "These runs were for 4 cuts of its faces together."]}}